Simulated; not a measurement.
{"formula": "Rb2CeScSe4", "space_group": "P2/m", "property": "band gap", "method": {"name": "HSE06, without phonons or spin–orbit coupling", "program": "dft", "known_error": "We have no test on such magnets, and in our tests on 44 magnetic insulators of 3d metals HSE06 missed the measured gap by 0.7 eV on average."}, "notes": ["The least direct gap is taken within one spin.", "Coordinates of k are in the reciprocal axes of the conventional cell.", "The remaining notes are on the crystal's structure and ground state.", "r²SCAN leaves the 4f electron of trivalent Ce at the Fermi level, which can make an insulator a metal. A partly filled 4f shell has several states in r²SCAN, and a calculation can end in one that is up to 0.1 eV per atom above the lowest.", "r²SCAN+rVV10 can choose the wrong magnetic order, or give one to a crystal that really has none."], "caution": "The crystal's structure or ground state is in some doubt; see the notes after the results.", "structure": {"cell": {"a": 7.282, "b": 4.197, "c": 8.233, "beta": 107}, "sites": [["Rb", "1a", 0, 0, 0], ["Rb", "1e", 0.5, 0.5, 0], ["Ce", "1f", 0, 0.5, 0.5], ["Sc", "1g", 0.5, 0, 0.5], ["Se", "2m", 0.2534, 0, 0.6987], ["Se", "2n", 0.2875, 0.5, 0.3092]], "relaxed_in": "r²SCAN+rVV10", "starting_structure": "a calculated one from the Alexandria database"}, "values": {"band_gap_eV": 2.51, "gap_type": "between opposite spins", "valence_top_at": "Γ", "conduction_bottom_at": "zone-boundary point k = (0.5, 0.5, −0.5)", "least_direct_gap_eV": 2.55, "least_direct_gap_at": "Γ"}, "ground_state": {"method": "r²SCAN+rVV10", "program": "dft", "energy_above_hull_meV_per_atom": 29, "band_gap_eV": 0.53, "magnetic_order": "ferromagnetic", "kind_of_order_is_decided_in_this_method": false}, "notes_on_the_results": {"notes": ["The valence top is in the minority spin, and the conduction bottom in the other.", "HSE06 was started in more than one way, since it can stay in whichever state of an open shell it begins with.", "The run that is given began from a filling of the orbitals that a search in PBEsol+U had found, with a U on the d or f orbitals in its semilocal first stage alone.", "It ends 20 meV per atom below the state that HSE06 reaches from r²SCAN+rVV10's moments alone, on the same structure.", "The remaining notes are on the crystal's structure and ground state.", "The magnetic order is undecided, since the lowest states are too close to rank with confidence.", "The gap depends on the order: in r²SCAN+rVV10 and on the same k-points, another state, with opposed spins and no net moment, has a gap that is 0.06 eV wider."]}, "run_times": {"this_property": ["HSE06 single point with band energies, 2 runs (8 atoms, 45 k-points, bands at 8 k-points, spin-polarised): 4.4 to 6.1 min each on 16 vCPUs (Intel Xeon).", "PBEsol+U single point (8 atoms, 12 k-points, spin-polarised): 82 s on 4 vCPUs (Intel Xeon).", "PBEsol+U single point (8 atoms, 12 k-points, spin-polarised): 4 s on 16 vCPUs (Intel Xeon).", "PBEsol+U search for the lowest filling of the orbitals (8 atoms, 12 k-points, spin-polarised, light settings): 81 s on 4 vCPUs (Intel Xeon).", "Together these used 3.0 vCPU-hours."]}}